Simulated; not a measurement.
{"material": "amorphous Al₀.₈P₀.₂O₁.₇ on Ge₇Sn", "family": "amorphous insulators on silicon, germanium and other cubic channels", "design": {"channel": "Ge7Sn", "host": "Al", "guest": "P", "share": 0.2, "nitrogen": 0}, "what": "one cell of amorphous Al₀.₈P₀.₂O₁.₇", "formula": "Al35O75P9", "method": "Quenched from the melt with the learned potential PET-MAD, which also gave the vibrations, and relaxed with its cell in r²SCAN (our DFT code). The gap with vibrations is from one snapshot, so its difference from the gap at rest is noisy. A gap is at Γ. It passes over one filled level for every 20 anions, and up to as many empty ones that are spread over fewer than ten atoms. Our DFT code is version 0.2.0, and VASP is version 6.6.1, in our patched build r10. PET-MAD gives forces in two ways, as the gradient of its energy and by a quicker direct prediction, which needn't agree with it. This cell was quenched with the gradient, and the glasses in the method's own check against measurements with the direct forces. The optical permittivity is from r²SCAN in VASP.", "check_against_measurements": {"summary": "This method failed its check, against internal photoemission from one group on 12 channels and photoemission from seven groups on silicon. Between channels, a change in the insulator's conduction edge over the channel's valence edge was 0.68 eV off (root mean square), where 0.5 was allowed and predicting no change gives 0.70. A change of insulator was 0.69 eV off for electrons, against 0.64, and 0.87 for holes, against 0.92. Without silica, both were about twice as far off as predicting no change. Against internal photoemission, the conduction edges of insulators other than silica lay 0.5 eV too low on silicon, on average, and 0.5 eV too high on germanium. Barriers for holes were 0.7 eV too high on average, and Al₂O₃'s and HfO₂'s on silicon 0.9 to 2.3 eV too high. Nine of the alloy channels weren't compared, SiGe among them. The channel's gap, which the barrier for electrons subtracts, is unchecked, as are the density, the permittivity and the bonds.", "properties": {}}, "caveats": ["By our own rule, a cell is partly crystallised if its cations' strongest Bragg peak is over half a perfect crystal's. Glassy ones have 0.15 to 0.4 of it, and some lie between.", "The hybrid's gaps of these glasses can miss those of real films by about 2 eV either way. Silica's is 9.9 eV against a measured 8.9 (Afanas'ev and Stesmans, 2000)."], "quench_ps": 14.1, "partly_crystallised": false, "density_g_cm3": 2.49, "optical_permittivity_zz": 2.332, "gap_ev": {"r2scan": 4.284, "hse06": 5.356, "dielectric_dependent_pbe0": 7.916, "dielectric_dependent_pbe0_with_vibrations": 7.814}, "cations": {"Al": {"anions_around": 4.229, "median_bond_angstrom": 1.788}, "P": {"anions_around": 4.0, "median_bond_angstrom": 1.53}}, "largest_force_left_ev_angstrom": 0.044, "structure_from_learned_potential": {"lattice_angstrom": [[11.767, 0.0, 0.0], [0.0, 11.767, 0.0], [0.0, 0.0, 11.767]], "sites_fractional": [["O", 0.7922, 0.2193, 0.571], ["Al", 0.2669, 0.5023, 0.3315], ["O", 0.0543, 0.4436, 0.0356], ["O", 0.9103, 0.5849, 0.7318], ["Al", 0.6156, 0.5907, 0.0796], ["O", 0.2564, 0.0335, 0.1439], ["Al", 0.9074, 0.9395, 0.5774], ["O", 0.2174, 0.0113, 0.3844], ["O", 0.4947, 0.0016, 0.6748], ["Al", 0.4755, 0.6086, 0.3041], ["O", 0.1221, 0.7895, 0.0268], ["O", 0.6898, 0.2643, 0.2377], ["O", 0.6374, 0.4933, 0.516], ["O", 0.0156, 0.0228, 0.2279], ["O", 0.4083, 0.5001, 0.3677], ["O", 0.1927, 0.3669, 0.3752], ["O", 0.1209, 0.2499, 0.1783], ["O", 0.5207, 0.5428, 0.7275], ["Al", 0.6345, 0.2998, 0.0996], ["Al", 0.8795, 0.9683, 0.2984], ["O", 0.3542, 0.7288, 0.6787], ["O", 0.5455, 0.6542, 0.9577], ["O", 0.8687, 0.892, 0.4271], ["O", 0.431, 0.4375, 0.9604], ["O", 0.2656, 0.9537, 0.6351], ["Al", 0.4994, 0.6895, 0.6656], ["P", 0.1413, 0.5147, 0.9687], ["O", 0.9841, 0.3813, 0.7412], ["Al", 0.427, 0.4339, 0.1204], ["Al", 0.1301, 0.4144, 0.501], ["O", 0.6444, 0.9867, 0.8713], ["Al", 0.2368, 0.6478, 0.7659], ["O", 0.4826, 0.2926, 0.1242], ["Al", 0.2356, 0.2941, 0.2584], ["Al", 0.5127, 0.8644, 0.3533], ["O", 0.6571, 0.1779, 0.0212], ["O", 0.2035, 0.3367, 0.6214], ["Al", 0.3742, 0.9423, 0.1322], ["O", 0.4036, 0.3975, 0.5842], ["P", 0.7012, 0.833, 0.1691], ["O", 0.0234, 0.2959, 0.5298], ["O", 0.2159, 0.5846, 0.0481], ["O", 0.6205, 0.6116, 0.3398], ["Al", 0.1607, 0.9766, 0.2448], ["O", 0.8471, 0.4393, 0.5864], ["P", 0.516, 0.033, 0.552], ["O", 0.8836, 0.0551, 0.8892], ["Al", 0.5547, 0.9097, 0.7824], ["O", 0.6073, 0.3099, 0.6417], ["Al", 0.3838, 0.172, 0.1157], ["Al", 0.2649, 0.7542, 0.3441], ["O", 0.8027, 0.0968, 0.3191], ["O", 0.0402, 0.9884, 0.5455], ["O", 0.0002, 0.6758, 0.428], ["O", 0.8039, 0.9882, 0.6662], ["Al", 0.6089, 0.0423, 0.0104], ["Al", 0.2224, 0.7199, 0.122], ["O", 0.352, 0.6444, 0.8753], ["O", 0.9991, 0.7959, 0.85], ["O", 0.4609, 0.049, 0.0628], ["O", 0.649, 0.447, 0.0678], ["O", 0.882, 0.2164, 0.1659], ["Al", 0.0657, 0.2705, 0.6749], ["P", 0.6822, 0.206, 0.6355], ["O", 0.2937, 0.4131, 0.1884], ["O", 0.5488, 0.9287, 0.4826], ["O", 0.8573, 0.3015, 0.3588], ["P", 0.1058, 0.8412, 0.9092], ["O", 0.3425, 0.1897, 0.2681], ["O", 0.2036, 0.8349, 0.232], ["Al", 0.1173, 0.6633, 0.5163], ["Al", 0.4243, 0.7553, 0.9452], ["Al", 0.0115, 0.1524, 0.1413], ["O", 0.0431, 0.509, 0.5847], ["O", 0.4187, 0.7485, 0.3408], ["O", 0.3548, 0.3083, 0.7687], ["O", 0.0485, 0.1812, 0.9981], ["O", 0.6181, 0.1184, 0.5522], ["O", 0.2014, 0.55, 0.4638], ["Al", 0.3525, 0.0712, 0.3582], ["Al", 0.8844, 0.7456, 0.4743], ["O", 0.6977, 0.1667, 0.755], ["Al", 0.3153, 0.8652, 0.7362], ["P", 0.8055, 0.2195, 0.2714], ["O", 0.6374, 0.8377, 0.2831], ["O", 0.204, 0.4011, 0.9228], ["O", 0.6407, 0.9129, 0.086], ["P", 0.943, 0.4797, 0.6653], ["O", 0.4282, 0.9642, 0.2788], ["O", 0.6995, 0.71, 0.1253], ["O", 0.9169, 0.7911, 0.616], ["O", 0.4198, 0.0946, 0.4901], ["O", 0.3612, 0.8007, 0.0753], ["O", 0.2442, 0.635, 0.2553], ["O", 0.2104, 0.8045, 0.8337], ["O", 0.4228, 0.8782, 0.8531], ["Al", 0.0229, 0.0919, 0.8775], ["Al", 0.1744, 0.9389, 0.5218], ["Al", 0.1354, 0.3008, 0.0311], ["Al", 0.5442, 0.4391, 0.616], ["O", 0.1072, 0.9696, 0.9144], ["O", 0.2903, 0.2369, 0.0146], ["O", 0.1974, 0.7921, 0.4692], ["O", 0.822, 0.8764, 0.1927], ["O", 0.5472, 0.6801, 0.5241], ["O", 0.0793, 0.1606, 0.7622], ["O", 0.2811, 0.5046, 0.7219], ["Al", 0.8779, 0.3173, 0.5033], ["Al", 0.4704, 0.5531, 0.8716], ["O", 0.7594, 0.6673, 0.4865], ["O", 0.4847, 0.57, 0.1586], ["Al", 0.7736, 0.0415, 0.7988], ["P", 0.3127, 0.39, 0.6749], ["Al", 0.3365, 0.3341, 0.9124], ["Al", 0.9852, 0.7163, 0.7243], ["O", 0.1232, 0.6911, 0.6671], ["P", 0.6452, 0.6133, 0.4671], ["O", 0.5895, 0.7798, 0.7329], ["O", 0.1173, 0.5844, 0.8632]]}, "structure_after_r2scan": {"lattice_angstrom": [[11.842, -0.021, 0.169], [-0.021, 11.626, 0.037], [0.169, 0.037, 11.739]], "sites_fractional": [["O", 0.794, 0.2148, 0.5777], ["Al", 0.2671, 0.5041, 0.3304], ["O", 0.0548, 0.4414, 0.0353], ["O", 0.9099, 0.5824, 0.7405], ["Al", 0.6162, 0.5917, 0.0746], ["O", 0.2601, 0.0392, 0.145], ["Al", 0.9067, 0.9367, 0.581], ["O", 0.2158, 0.0179, 0.3874], ["O", 0.4921, 0.0062, 0.6769], ["Al", 0.4777, 0.6065, 0.3013], ["O", 0.1202, 0.7896, 0.0297], ["O", 0.6875, 0.2638, 0.2383], ["O", 0.6393, 0.4904, 0.5096], ["O", 0.0162, 0.0243, 0.2313], ["O", 0.4065, 0.4995, 0.3664], ["O", 0.1865, 0.3708, 0.3715], ["O", 0.1225, 0.2498, 0.1782], ["O", 0.5194, 0.5438, 0.7207], ["Al", 0.6339, 0.2965, 0.0987], ["Al", 0.8789, 0.9678, 0.3004], ["O", 0.355, 0.7324, 0.6753], ["O", 0.5455, 0.6552, 0.9534], ["O", 0.8721, 0.8926, 0.4307], ["O", 0.4345, 0.4348, 0.9552], ["O", 0.2672, 0.9574, 0.6341], ["Al", 0.4993, 0.6921, 0.6591], ["P", 0.1431, 0.5147, 0.9696], ["O", 0.9849, 0.378, 0.7435], ["Al", 0.4316, 0.4314, 0.1164], ["Al", 0.1286, 0.4168, 0.5012], ["O", 0.643, 0.9805, 0.8739], ["Al", 0.2384, 0.649, 0.7641], ["O", 0.4821, 0.2871, 0.1199], ["Al", 0.235, 0.2963, 0.2568], ["Al", 0.5116, 0.8649, 0.3546], ["O", 0.6626, 0.1742, 0.0219], ["O", 0.2027, 0.3366, 0.6179], ["Al", 0.371, 0.9384, 0.1367], ["O", 0.4048, 0.3942, 0.5799], ["P", 0.7044, 0.8321, 0.1714], ["O", 0.0217, 0.2953, 0.5303], ["O", 0.2142, 0.5855, 0.049], ["O", 0.622, 0.607, 0.3325], ["Al", 0.162, 0.9833, 0.2483], ["O", 0.8447, 0.4372, 0.5957], ["P", 0.5136, 0.0365, 0.5524], ["O", 0.8808, 0.0578, 0.8879], ["Al", 0.5542, 0.9112, 0.7807], ["O", 0.609, 0.3107, 0.644], ["Al", 0.3796, 0.1663, 0.1145], ["Al", 0.2674, 0.7567, 0.3431], ["O", 0.7999, 0.096, 0.3197], ["O", 0.0404, 0.9865, 0.5549], ["O", 0.0065, 0.679, 0.4265], ["O", 0.8011, 0.9842, 0.6693], ["Al", 0.6089, 0.0398, 0.0124], ["Al", 0.2207, 0.7208, 0.1226], ["O", 0.3537, 0.6427, 0.8717], ["O", 0.9996, 0.7938, 0.8537], ["O", 0.4614, 0.0434, 0.0636], ["O", 0.6463, 0.4454, 0.0658], ["O", 0.8844, 0.2236, 0.1716], ["Al", 0.0662, 0.2678, 0.6735], ["P", 0.6802, 0.2037, 0.6378], ["O", 0.2972, 0.4151, 0.1863], ["O", 0.5439, 0.9297, 0.4839], ["O", 0.8465, 0.3035, 0.3654], ["P", 0.1047, 0.8408, 0.9112], ["O", 0.3415, 0.193, 0.2693], ["O", 0.2109, 0.842, 0.2314], ["Al", 0.1187, 0.6657, 0.5172], ["Al", 0.4231, 0.7544, 0.9428], ["Al", 0.0109, 0.1555, 0.1449], ["O", 0.0383, 0.511, 0.5842], ["O", 0.4196, 0.747, 0.3386], ["O", 0.3502, 0.3058, 0.7647], ["O", 0.0469, 0.1816, 0.9999], ["O", 0.6182, 0.1199, 0.5503], ["O", 0.204, 0.5516, 0.467], ["Al", 0.3526, 0.0759, 0.3618], ["Al", 0.8876, 0.7433, 0.4738], ["O", 0.6879, 0.1604, 0.7572], ["Al", 0.3171, 0.8694, 0.7355], ["P", 0.8018, 0.2218, 0.2745], ["O", 0.6379, 0.8366, 0.2859], ["O", 0.2092, 0.4025, 0.9237], ["O", 0.6483, 0.9156, 0.0907], ["P", 0.9414, 0.4777, 0.6703], ["O", 0.4259, 0.9651, 0.2822], ["O", 0.7004, 0.7097, 0.1234], ["O", 0.9152, 0.7853, 0.6177], ["O", 0.4203, 0.1005, 0.4915], ["O", 0.3599, 0.7981, 0.0741], ["O", 0.2408, 0.6376, 0.256], ["O", 0.2104, 0.8062, 0.834], ["O", 0.4212, 0.8789, 0.8513], ["Al", 0.0201, 0.0929, 0.8794], ["Al", 0.1747, 0.9416, 0.5253], ["Al", 0.1381, 0.2989, 0.0296], ["Al", 0.5435, 0.4375, 0.611], ["O", 0.1029, 0.9703, 0.9169], ["O", 0.2904, 0.234, 0.0127], ["O", 0.2, 0.7957, 0.4694], ["O", 0.8249, 0.8727, 0.1963], ["O", 0.5521, 0.6817, 0.5173], ["O", 0.0824, 0.1592, 0.7632], ["O", 0.2802, 0.5051, 0.7163], ["Al", 0.8766, 0.3168, 0.5077], ["Al", 0.4733, 0.5532, 0.8672], ["O", 0.7627, 0.6641, 0.4735], ["O", 0.485, 0.5706, 0.1552], ["Al", 0.7712, 0.0394, 0.8016], ["P", 0.3115, 0.389, 0.6707], ["Al", 0.3391, 0.3317, 0.9095], ["Al", 0.9855, 0.7148, 0.7276], ["O", 0.1236, 0.6921, 0.6681], ["P", 0.6479, 0.6115, 0.4587], ["O", 0.5881, 0.7819, 0.7261], ["O", 0.1199, 0.585, 0.864]]}, "run_times": ["r²SCAN and HSE06 on the channel's crystal in our DFT code (8 atoms): 55 s on 16 vCPUs (Intel Xeon).", "melt and quench of the insulator on the channel with PET-MAD, 10 runs (255 atoms): 953 to 1,675 s each on 16 vCPUs (AMD EPYC).", "r²SCAN relaxation of the stack in our DFT code, 10 runs (255 atoms): 288 to 843 s each on 16 vCPUs (AMD EPYC, Intel Xeon).", "melt, quench and vibrations of the glass with PET-MAD, on its energy's gradient, 6 runs (119 atoms): 1,978 to 2,913 s each on 4 vCPUs (Intel Xeon).", "r²SCAN relaxation of the glass in our DFT code, 6 runs (119 atoms): 115 to 256 s each on 16 vCPUs (AMD EPYC).", "levels of the glass in our DFT code, once with HSE06 and twice with dielectric-dependent PBE0, 6 runs (119 atoms): 164 to 231 s each on 16 vCPUs (AMD EPYC)."]}